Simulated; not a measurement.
{"film": "amorphous In–W–Zn oxide (In:W:Zn = 3:1:2)", "defect": "an oxygen vacancy", "series": "Oxygen vacancies in amorphous In–W–Zn oxide (In:W:Zn = 3:1:2), from site to site", "method": "Plane-wave PAW DFT in our DFT code, at the one k-point (¼, ¼, ¼) and at the film's own fixed lattice. r²SCAN found the structures, with the middle of a smooth cutoff at 330 eV in the searches and then at 540 eV. HSE06, DD-PBE0 and HISS are single points at those structures, at 510 eV. DD-PBE0 has 1/ε∞ = 0.254 of exact exchange, by the film's calculated ε∞, and HISS is a double range-separated hybrid. An even number of electrons was relaxed without spin, and then tested for a lower magnetic state in r²SCAN, but in the hybrids' single points only at saddles with a narrow gap, and where W has about a fifth or more of r²SCAN's highest filled level. \"HSE06, relaxed\" is no single point, but has each structure converged again in HSE06. At each charge DFT relaxed starting structures about the site, and for a full shell that stayed there a learned potential proposed more. The lowest form at the site was taken, which needn't be the lowest in the cell. Where hops were searched, it then settled, step by step, into any lower minimum that it reaches with its electrons kept, either over less than 0.2 eV or, if that minimum is no hop away, by a way no higher than its lowest hop. Values are for the settled form unless they say otherwise. No search was made for single electrons on one or two W ions, which r²SCAN may not hold. A vacancy lies at that O site of the perfect film which is left over when all O are matched to those by the least movement, so it can move while trapped electrons stay on some of the same metals. An ionised one often settles at another site, and its main level then includes that move. Annealing, which wasn't done, would let an ionised one find lower sites and the glass close up further about it, and so raise its levels. Where no other start held two electrons, some moved metals or an O by 1 to 3 Å to make room for them, and how fast such a form arises is unknown. A formation energy has the Fermi level at the conduction edge, counts O from ½O₂ and H from ½H₂ at rest, and has Kumagai and Oba's correction for a charge's images. A level (q/q′) is the Fermi level at which those charges tie. Levels are counted from the same method's conduction edge in the perfect cell, with its atoms at rest, so a negative one is in the gap and a positive one in the band. That edge is at Γ, from a 2×2×2 mesh. Electrons that spread over more than a quarter of the atoms are the band's, and give no value. Atoms' shares and charges, lengths and harmonic wavenumbers are r²SCAN's. A free energy adds the ideal gas and three modes for each atom that comes or goes, and no other change in the film's vibrations or edges. To see whether the glass itself had relaxed, each full shell's form was undone, with any missing O put back in the best of up to 25 holes. A form one hop away wasn't, and may include such a gain. It's the end of one of the lowest few hops, and others may end lower. A metal counts as bonded to O and to H within 2.65 and 2.45 Å for In, 2.55 and 2.25 Å for W and 2.5 and 2.25 Å for Zn. A bond to O is broken or made if it passes that by 0.15 Å on both sides. Coordinates are in Å from the O, the vacant site, the H or the middle of two H.", "film's_making": "The film is modelled by 6 cubic and periodic cells of 155 atoms, with no surface and no hydrogen of their own. They're fully oxidised (In at +3, W at +6, Zn at +2), so no cation dopes them, and they have no carriers. A learned potential cooled each from a melt, at 30 K/ps from 1,900 to 700 K, at no pressure. Its cations began mixed at random, and cells so small can't show whether they would separate. r²SCAN relaxed the cells to zero pressure, though a cube keeps a shear stress, mostly of 1 to 2 GPa, and aged them: it put a vacancy (neutral, and +2) or a proton at each O, or a hydride beside each metal atom, relaxed, undid that and relaxed again, and kept forms that were over 0.04 eV lower with no O–O or metal–metal bond. A wider search can still find lower ones. A sputtered or ALD film isn't made so, and its structure may differ.", "known_errors": "A random sample of defects was repeated, across some tens of amorphous oxides of In or Sn with various other cations. At the same structures, 34 r²SCAN levels differed in VASP by 0.03 eV, and 70 formation energies by 0.05 (root mean squares; 2 and 4% of the gap). From each method's conduction edge, 136 levels lay on average 0.53 eV higher in r²SCAN than in the RPA with G₀W₀'s edge, and 0.38 higher in HSE06 (20 and 14% of G₀W₀'s gap). DD-PBE0's and HISS's differed from the RPA's by 2 and 4% of it (root mean squares), though their gaps are 19 and 23% wider. None of those was a one-electron level, or that of a hydroxyl's own search. The following tests are of the same methods in amorphous In–Ga–Zn oxides, and not in this film. At 34 sites r²SCAN's search was repeated with twice the effort and another seed. Of their 60 forms, 49 kept their energy within 0.05 eV. Seven came out lower, by up to 0.4 eV (about 30% of r²SCAN's gap), and four higher, by up to 0.75. Forms in five compositions were relaxed again in cells eight times as large, in r²SCAN at the lower cutoff and with no new search. Some bare vacancies then gave their electrons to the band, and fell by 0.4 to 1.5 eV (30% of r²SCAN's gap or more), so the small cell can hold forms that a film wouldn't. They were all three neutral ones whose filled level lay within 0.3 eV of the conduction edge, three of 13 from there to 0.7, and seven of nine at +1 within 0.6, but none of 13 deeper forms. With electrons kept at the defect, 39 levels moved by 0.05 eV (root mean square; 4% of that gap), and 81 formation energies by 0.06, but 20 others, in which more than five atoms move over 0.5 Å, by 0.18 (15%). Where the ionised vacancy barely stays at its site, how far it settles depends on the search. ", "lab_check": "Nothing that this method gives for defects in this film has been checked against measurements. Against six measured amorphous oxides with Sn or Mg, HSE06's gaps were on average 31% too narrow, and HISS's and DD-PBE0's 12 and 15% off (root mean squares). What follows is of the same method in oxides of In, Ga and Zn alone. We found no measured thermodynamic level or formation energy of this defect in an amorphous film, so those and their trends with composition are unchecked. In crystalline ZnO, each method makes the vacancy deep, with no stable +1 charge, as is observed. Its filled level's depth there was 32% (1.0 eV) less than its absorption peak's energy in HSE06, which misses our bar of 0.8 eV, and 9 to 11% less in DD-PBE0 and HISS. With no bar set, 53 neutral vacancies' filled levels in amorphous InGaZnO₄ were compared with the mean optical depths of states in two sorts of transistor, which were put down to vacancies only by comparison with DFT. On average HSE06's were 17 and 31% too shallow, DD-PBE0's 36 and 13% too deep, and HISS's within 15%. HSE06's gap of amorphous InGaZnO₄ is 21% under measured ones, and DD-PBE0's and HISS's are 8 to 9% over.", "cell": {"atoms": "In30 W10 Zn20 O95", "side_Å": 12.64, "film's_density_g/cm³": 6.67}, "site": "cell 2, site 117 (In2Zn2), an O that was chosen at random, apart from its cell's others", "that_O_in_the_perfect_film": {"its_metals_(and_how_many_O_each_has)": "Zn at 1.97 Å (4 O), In at 2.12 Å (5 O), In at 2.20 Å (5 O), Zn at 2.24 Å (5 O)", "Bader_charge_e": -1.27, "electron's_potential_energy_over_the_mean_at_O_eV": -0.12, "atoms_within_3.5_Å_xyz": "O 0.00 0.00 0.00; Zn 1.82 0.65 0.43; In -0.06 -1.74 1.21; In -1.97 0.87 0.48; Zn 0.34 0.03 -2.22; O -2.52 0.22 -1.39; O 2.00 -1.35 1.59; O 1.46 -1.92 -1.96; O -1.86 -2.56 0.31; O -0.27 1.92 -2.52; O 1.85 2.24 1.50; O 3.23 0.08 -0.67; O -1.53 2.91 0.27; O -1.25 -1.31 2.97"}, "cell's_gap_eV": {"r²SCAN": 1.74, "HSE06": 2.82, "DD-PBE0": 3.57, "HISS": 3.67, "HSE06, relaxed": 2.95}, "calculated_static_permittivity_in_the_correction": 18.7, "charges": [{"charge": "+2", "starting_structures": "25, of which 3 went to another place or bonding", "film's_change": {"furthest_move": "Zn by 1.58 Å", "move_over_0.5_Å": "1 Zn, 1 O and 1 In", "bonds_broken": "2 Zn–O", "bonds_made": "1 In–O and 2 Zn–O"}, "atoms_within_3.5_Å_xyz": "Zn 0.50 0.10 -2.44; In -0.05 -1.94 1.58; O -2.28 0.20 -1.27; O 1.89 -1.30 1.44; In -2.46 1.08 0.56; O 1.38 -1.76 -1.89; O -1.79 -2.46 0.40; O -0.22 1.90 -2.49; O -1.55 2.91 0.28; O 1.94 2.30 1.51; O 3.40 0.17 -0.67", "formation_energy_eV": {"r²SCAN": 4.48, "HSE06": 4.7, "DD-PBE0": 5.41, "HISS": 5.69, "HSE06, relaxed": 4.84}, "of_which_the_images'_correction_in_r²SCAN_eV": 0.23, "a_lower_form_one_hop_away": {"hop": "the vacancy moves", "barrier_in_r²SCAN_eV": 0.37, "formation_energy_eV": {"r²SCAN": 3.57, "HSE06": 3.69, "DD-PBE0": 4.39, "HISS": 4.54, "HSE06, relaxed": 3.84}}}, {"charge": "+1", "starting_structures": "3", "trapped_electrons": {"of_the_highest_filled_level": "In with 4 O has 30% (and gains 0.46 e), In with 4 O has 12% (and gains 0.19 e)", "closest_of_those_metals": "In–In at 3.21 Å, against 3.31 in the perfect film"}, "film's_change": {"furthest_move": "Zn by 1.68 Å", "move_over_0.5_Å": "1 Zn", "bonds_broken": "1 Zn–O", "bonds_made": "2 Zn–O"}, "trapped_electrons'_Kohn–Sham_level_eV": {"r²SCAN": -1.33, "HSE06": -1.92, "DD-PBE0": -2.64, "HISS": -2.5, "HSE06, relaxed": -1.87}, "formation_energy_eV": {"r²SCAN": 4.01, "HSE06": 4.08, "DD-PBE0": 4.44, "HISS": 4.72, "HSE06, relaxed": 4.15}, "of_which_the_images'_correction_in_r²SCAN_eV": 0.07}, {"charge": "0", "starting_structures": "30", "trapped_electrons": {"of_the_highest_filled_level": "In with 3 O has 27% (and gains 0.83 e), In with 4 O has 10% (and gains 0.29 e)", "closest_of_those_metals": "In–In at 2.83 Å, against 3.31 in the perfect film"}, "film's_change": {"furthest_move": "Zn by 1.67 Å", "move_over_0.5_Å": "1 Zn and 3 O", "bonds_broken": "2 In–O and 2 Zn–O", "bonds_made": "2 In–O and 2 Zn–O"}, "atoms_within_3.5_Å_xyz": "In -0.09 -1.38 1.17; In -1.89 0.74 0.61; Zn 0.51 0.08 -2.48; O -2.53 0.22 -1.30; O 1.42 -1.77 -2.03; O -0.26 1.84 -2.45; O -1.36 2.75 0.33; O 2.00 -1.60 1.71; O 3.29 0.03 -0.61; O 2.07 2.35 1.54", "trapped_electrons'_Kohn–Sham_level_eV": {"r²SCAN": -1.64, "HSE06": -2.31, "DD-PBE0": -3.03, "HISS": -2.88, "HSE06, relaxed": -2.37}, "formation_energy_eV": {"r²SCAN": 2.91, "HSE06": 2.67, "DD-PBE0": 2.68, "HISS": 2.84, "HSE06, relaxed": 2.73}}], "level_(+2/0)_from_the_conduction_edge_eV": {"r²SCAN": -0.79, "HSE06": -1.02, "DD-PBE0": -1.36, "HISS": -1.42, "HSE06, relaxed": -1.05}, "that_level_with_the_lower_forms_one_hop_away_eV": {"r²SCAN": -0.33, "HSE06": -0.51, "DD-PBE0": -0.86, "HISS": -0.85, "HSE06, relaxed": -0.56}, "stable_charge_at_the_conduction_edge,_before_any_hop": {"r²SCAN": "0", "HSE06": "0", "DD-PBE0": "0", "HISS": "0", "HSE06, relaxed": "0"}, "those_methods_agree_on_it": true, "levels_with_every_charge_at_the_chosen_site_eV": {"(+2/+1)": {"r²SCAN": -0.47, "HSE06": -0.62, "DD-PBE0": -0.96, "HISS": -0.97, "HSE06, relaxed": -0.68}, "(+1/0)": {"r²SCAN": -1.1, "HSE06": -1.41, "DD-PBE0": -1.76, "HISS": -1.88, "HSE06, relaxed": -1.43}}, "correlation_energy_U_there,_the_second_electron's_level_less_the_first's_eV": {"r²SCAN": -0.64, "HSE06": -0.79, "DD-PBE0": -0.8, "HISS": -0.92, "HSE06, relaxed": -0.75}, "notes": ["At charge +1, the program warns of unconfirmed_state in r²SCAN, HSE06 and DD-PBE0.", "HSE06's relaxation of the perfect film moved an atom by 0.5 Å, so its formation energies may include a change of the film's own."], "note_on_the_runs": "A run of rough relaxations has up to four, with the time of all and the steps of the longest.", "run_times": ["rough r²SCAN relaxations of a search, in our DFT code, 27 runs (154 to 155 atoms): 56 to 2,913 s each on 4 vCPUs (AMD EPYC, AMD EPYC 9755, Intel Xeon).", "relaxations with a learned potential, and not DFT, 2 runs (154 atoms): 6 to 7 s each on one shared H100.", "r²SCAN relaxation and single point, in our DFT code, 6 runs (154 to 155 atoms): 237 to 818 s each on 8 vCPUs (AMD EPYC, Intel Xeon).", "single points in HSE06, DD-PBE0, HISS, with the search for lower states, in our DFT code, 4 runs (154 to 155 atoms): 42 to 185 s each on one H100.", "HSE06 relaxation and single point, in our DFT code, 4 runs (154 to 155 atoms): 24 to 73 s each on one H100.", "the molecule O₂ in each method, in our DFT code (2 atoms): 59 s on one H200.", "r²SCAN force constants by finite differences, in our DFT code (155 atoms): 202 s on 8 vCPUs (AMD EPYC).", "single points in r²SCAN, HSE06, DD-PBE0, HISS, with the search for lower states, in our DFT code (155 atoms): 145 s on one H100.", "single points in HSE06, with the search for lower states, in our DFT code (155 atoms): 40 s on one H100."]}